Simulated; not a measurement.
{"formula": "Zn2SiS4", "space_group": "I-42m", "property": "large polarons", "method": {"name": "r²SCAN, by Fröhlich's model and Feynman's solution of it, from the band masses, the Born charges and the vibrations at Γ", "program": "dft", "known_error": "In our tests on six simple semiconductors and halides, the electrons' coupling lay within 20% of the value that follows from measurements in five (listed by Devreese, arXiv:cond-mat/0004497) and was half of it in CuCl (whose measured phonon we took from memory), and holes, edges of d or f bands and compounds of Pb, Bi or Po weren't tested."}, "notes": ["Masses are in electron masses, at the polar phonons' energy from each band edge, and α is the Fröhlich coupling. The model leaves out short-range forces, which can trap a carrier whatever its α.", "Here k is in the reciprocal vectors of the cell that is given.", "The remaining notes are on the crystal's structure and ground state.", "The gap in r²SCAN is typically 20 to 30% too narrow, by our tests."], "structure": {"cell": {"a": 5.47, "c": 9.676}, "sites": [["Zn", "4d", 0, 0.5, 0.25], ["Si", "2a", 0, 0, 0], ["S", "8i", 0.2352, 0.2352, 0.1146]], "relaxed_in": "r²SCAN", "starting_structure": "a calculated one, made by putting other elements into a structure from the Materials Project or the Crystallography Open Database and relaxing it with the learned potential PET-OMat"}, "values": {"electron_frohlich_coupling": 0.825, "electron_polaron_binding_meV": 33, "electron_polaron_mass_m_e": 0.4, "hole_frohlich_coupling": 1.23, "hole_polaron_binding_meV": 49, "hole_polaron_mass_m_e": 0.99, "mean_longitudinal_polar_phonon_meV": 39}, "ground_state": {"method": "r²SCAN", "program": "dft", "energy_above_hull_meV_per_atom": 5, "magnetic_order": "none"}, "notes_on_the_results": {"notes": ["ε∞ is 5.12 and ε₀ is 8.04, and 1/ε∞ − 1/ε₀, as a mean over directions, is 0.0709. The longitudinal polar modes that screen most lie between 14 and 69 meV. One mean stands for them only roughly.", "Electrons, at Γ: the conductivity mass is 0.34, and α uses ⟨√m⟩² = 0.37. Summed over the polar modes, α is 0.83, and with a mean phonon of 40 meV the length √(ħ/2mω) is 16.1 Å. The polaron is bound by 33.2 meV, and its mass is 0.40. With the band's anisotropy, the coupling is taken to add to the polaron's mass as α = 0.93 would in a round band. By direction and band, the masses run from about 0.25 to 0.90 or more, so one mass stands for them only roughly.", "Holes, at the zone-boundary point k = (0.5, 0.5, 0): the conductivity mass is 0.79, and α uses ⟨√m⟩² = 0.81. Summed over the polar modes, α is 1.23, and with a mean phonon of 39 meV the length √(ħ/2mω) is 11.0 Å. The polaron is bound by 48.9 meV, and its mass is 0.99. Another valley at a point near k = (0.56, 0, 0), 0.12 eV further from the gap, is left out."]}, "run_times": {"this_property": ["r²SCAN DFPT Γ-point phonons, permittivity and Born charges with their ground state (7 atoms, 75 k-points, further k-points of its own for the field's response): 72 s on 4 vCPUs (Intel Xeon Platinum 8259CL).", "r²SCAN single point with band energies, 5 runs (7 atoms, 75 k-points): from 6 s (bands at 7 k-points) to 10 s (bands at 42 k-points) on 4 vCPUs (AMD EPYC), summing to 36 s.", "Together these used 7.2 vCPU-minutes."]}}